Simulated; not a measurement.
{"formula": "CsTi2Cl7", "space_group": "P2/c", "property": "magnetic ordering temperature, exchange couplings and magnons", "method": {"name": "r²SCAN+U+rVV10 (U = 1.4 eV on Ti) fit to collinear orders' energies, with a classical Monte Carlo", "program": "The DFT code and UppASD 6.0.2", "known_error": "On oxides and fluorides with a U it was mostly too low, and came within a quarter of the measured ordering temperature for 7 of 9 in our first test but only 1 of 11 in a second, where it gave 0.1 to 2 times the measured one, and it was far too high for a ferromagnetic iodide."}, "notes": ["These values belong to the calculated collinear order, which may well not be the real one, and another order would have others.", "The couplings are from the energies of collinear orders, with the relaxed crystal held. 14 runs were made, in cells of up to 40 atoms. The k-meshes have 12 to 18 points.", "The Curie–Weiss temperature is much rougher than an ordering temperature, and can have the wrong sign where couplings compete.", "A coupling's neighbours are the number of such pairs that an atom of its first site has, on average.", "With the same couplings, quantum spins S would have mean-field and Curie–Weiss temperatures (S + 1)/S times as large as these classical ones.", "With a U the couplings and magnons may still be too strong. Classical spins order too low, which can hide that in the temperature.", "The remaining notes are on the crystal's structure and ground state.", "In our tests on five chlorides and bromides, the gap in r²SCAN with a U was up to 1.5 eV too narrow.", "r²SCAN+U+rVV10 can choose the wrong magnetic order, or give one to a crystal that really has none.", "A U can give moments to a compound with one d electron that really has none, as it does the metal SrVO₃, and VO₂, whose ions really pair."], "caution": "Some of these results are doubtful; see the notes after them.", "structure": {"cell": {"a": 6.916, "b": 6.232, "c": 12.014, "beta": 92.28}, "sites": [["Cs", "2e", 0, 0.1239, 0.25], ["Ti", "4g", 0.4281, 0.2593, 0.5683], ["Cl", "2f", 0.5, 0.9217, 0.25], ["Cl", "4g", 0.1356, 0.377, 0.6237], ["Cl", "4g", 0.2746, 0.0821, 0.9972], ["Cl", "4g", 0.383, 0.4245, 0.3822]], "relaxed_in": "r²SCAN+U+rVV10 (U = 1.4 eV on Ti)", "starting_structure": "a measured one from the Crystallography Open Database"}, "values": {"neel_temperature_K": 5.3, "mean_field_temperature_K": 24, "curie_weiss_temperature_K": 0.28, "model_keeps_the_order": true, "magnon_bandwidth_meV": 17, "fastest_magnon_speed_km_per_s": 4.0, "mean_spins_with_what_they_induce_μB": {"Ti": 1.0}, "chief_couplings": [{"pair": "Ti–Ti", "distance_Å": 3.58, "neighbours": 1, "spins": "opposed", "J_meV": -3.01}, {"pair": "Ti–Ti", "distance_Å": 3.78, "neighbours": 1, "spins": "parallel", "J_meV": 0.53}, {"pair": "Ti–Ti", "distance_Å": 4.44, "neighbours": 1, "spins": "parallel", "J_meV": 2.52}, {"pair": "Ti–Ti", "distance_Å": 6.23, "neighbours": 2, "spins": "opposed", "J_meV": 0.06}, {"pair": "Ti–Ti", "distance_Å": 6.71, "neighbours": 2, "spins": "opposed", "J_meV": -0.06}, {"pair": "Ti–Ti", "distance_Å": 6.82, "neighbours": 2, "spins": "parallel", "J_meV": 0.02}]}, "ground_state": {"method": "r²SCAN+U+rVV10", "program": "dft", "energy_above_hull_meV_per_atom": 0, "magnetic_order": "antiferromagnetic", "kind_of_order_is_decided_in_this_method": false}, "notes_on_the_results": {"notes": ["They are fitted to E = −Σ J e·e over pairs of unit vectors, so a positive J favours parallel spins. There are 7 couplings, out to 6.8 Å, which take in those of longer bonds. Of the couplings, 1 is too small to tell from none, and taken as none. The fit misses the energies by 0.02 meV per spin, where those energies span 6.0 meV per spin.", "All of one atom's couplings add up to: Ti +6.11 meV. In such a sum each counts as positive where it favours this order. In the model, parallel spins lie 3.0 meV per spin above this order, with the structure held.", "In the model this order is stable against every small turn, so no spiral, canting or other order lies lower.", "In one direction its order has next to no stiffness, since its layers or chains are hardly coupled or since couplings cancel, and a lone layer or chain of such spins never quite orders. So the Monte Carlo's figure is only an estimate: the temperature at which the order spreads across the finite sample that was simulated, or across one of its layers. Whether and where the real crystal orders would depend on its anisotropy and on quantum fluctuations, which are left out.", "The magnons are from linear spin-wave theory without anisotropy. The long waves' speed in the slowest direction couldn't be settled."]}, "run_times": {"this_property": ["r²SCAN+U+rVV10 single point, 14 runs (spin-polarised): from 15 s (20 atoms, 18 k-points) to 28 s (40 atoms, 12 k-points) on 16 vCPUs (AMD EPYC), summing to 4.5 min.", "UppASD, classical Heisenberg Monte Carlo temperature scan with the model's ground state and spin waves (8 spins and 36 couplings per cell, supercells of some thousands of spins): 44 s on 16 vCPUs (AMD EPYC).", "Together these used 84 vCPU-minutes."]}}